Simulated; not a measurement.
{"formula": "TeO2", "space_group": "P4_12_12", "property": "thermal expansion", "method": {"name": "the quasi-harmonic approximation to first order (Grüneisen's relation), by finite displacements in r²SCAN", "program": "The DFT code for the forces and stresses, with our own scripts for the phonons and their sums", "known_error": "In our test of r²SCAN on 31 insulators without moments, mostly simple and all bonded in three dimensions, the mean coefficient near 300 K was typically 9% from the measured one, and nine in ten were within 20%, while the seven whose axes were compared, all uniaxial, were typically 1 × 10⁻⁶/K off along an axis and 4 at worst, which a crystal that expands more may exceed."}, "notes": ["The phonons are frozen waves at one special wavevector, in a supercell of 48 atoms, with the crystal pulled and pushed by up to 0.8%.", "The modes and the stiffness are kept as at 0 K, so above 300 K a real crystal's coefficient usually rises further than these do.", "The full quasi-harmonic approximation, which lets the crystal soften as it swells, tends to overshoot in insulators. Here the full approximation takes each frequency as a straight line in the strain. In our test on seven cubic crystals, a fifth to a third of its rise over the first-order value came from that simplification.", "The listed modes are at the volume of 0 K, and their Grüneisen parameters are for pressure from all sides. A single mode's is less sure than a group's, above all at a low frequency.", "Left out are defects, melting and other changes of phase, and any anharmonicity beyond the modes' shift with strain.", "A mean coefficient is over the directions, and at one temperature unless a range is named. The bulk moduli are Reuss's bound. Those at 0 and 300 K are the static lattice's at those temperatures' volumes, so they have only the softening that comes from swelling. The modes are grouped by frequency, and their Grüneisen parameters are weighted by heat capacity. Those, the thermal pressures and any compliances are at the volume of 0 K with zero-point motion, and the mean coefficient is the thermal pressure over three times the modulus there.", "Wavevectors q are in the reciprocal axes of the conventional cell.", "The values leave out spin–orbit coupling.", "The remaining notes are on the crystal's structure and ground state.", "The gap in r²SCAN is typically 20 to 30% too narrow, by our tests."], "caution": "Some of these results are doubtful; see the notes after them.", "values": {"mean_linear_expansion_at_300_K_1e-6_per_K": 15.4, "expansion_by_axis_at_300_K_1e-6_per_K": {"a": 19.4, "b": 19.4, "c": 7.5}, "thermal_pressure_by_axis_at_300_K_MPa_per_K": {"a": 2.0, "b": 2.0, "c": 1.3}, "compliances_at_0_K_per_TPa": {"S11 + S12": 11.4, "S13": -2.24, "S33": 12.3}, "mean_linear_expansion_by_temperature_1e-6_per_K": {"100 K": 9.9, "200 K": 14.1, "300 K": 15.4, "400 K": 15.9, "500 K": 16.2, "700 K": 16.4, "1000 K": null, "1300 K": null}, "mean_linear_expansion_from_300_to_1000_K_1e-6_per_K": null, "fully_quasi_harmonic_expansion_at_300_K_1e-6_per_K": 17.0, "mean_gruneisen_parameter_at_300_K": 0.81, "mean_frequency_by_third_of_the_modes_cm-1": {"lowest": 112, "middle": 269, "highest": 579}, "gruneisen_parameter_by_third_of_the_modes": {"lowest": 1.2, "middle": 0.7, "highest": 0.3}, "part_of_mean_expansion_by_third_of_the_modes_1e-6_per_K": {"lowest": 9.0, "middle": 5.0, "highest": 1.4}, "thermal_pressure_at_300_K_MPa_per_K": 1.8, "zero_point_swelling_percent_of_volume": 0.64, "volume_at_300_K_Å3_per_atom": 15.31, "density_at_300_K_g_per_cm3": 5.77, "static_bulk_modulus_GPa": 40, "bulk_modulus_at_0_K_GPa": 38, "bulk_modulus_at_300_K_GPa": 36, "heat_capacity_at_constant_pressure_at_300_K_J_per_K_mol_atoms": 20.1, "specific_heat_at_300_K_J_per_g_K": 0.378, "calculated_wavevectors": [{"at": "q = (1/4, 1/4, 1/4)", "modes_as_cm-1_and_gruneisen_parameter": [[45, 0.8], [58, 1.4], [70, 1.7], [76, 2.1], [80, 1.7], [98, 1.8], [128, 1.4], [140, 0.8], [149, 0.6], [154, 0.5], [166, 0.6], [175, 0.48], [200, 0.69], [212, 0.74], [221, 0.67], [244, 0.81], [255, 0.8], [267, 0.55], [283, 0.5], [287, 0.66], [299, 1.42], [308, 0.53], [324, 0.59], [332, 0.73], [350, 0.73], [352, 0.82], [389, 0.7], [393, 0.73], [595, -0.09], [613, 0.06], [616, -0.07], [631, -0.07], [716, -0.05], [733, -0.1], [772, -0.04], [793, 0.03]]}]}, "measured": ["The measured bulk modulus is 45.3 GPa, at 303 K, by resonant ultrasound spectroscopy, on a single crystal (Ogi et al., Physical Review B, 2004).", "The measured Grüneisen parameter is about 0.9, at room temperature (assessed by White et al., Journal of Physics: Condensed Matter, 1990).", "Measured: Grüneisen parameter 0.9 (paratellurite, 298 K).", "Measured: Grüneisen parameter 0.873 (tetragonal, 293 K, thermodynamic, from measured expansion, bulk modulus and heat capacity).", "Measured: bulk modulus 44.4 GPa (paratellurite, powder, isothermal, diamond anvil cell XRD).", "Measured: bulk modulus 44.92 GPa (tetragonal, 293 K, adiabatic, Hill average from single-crystal constants, ultrasonic pulse).", "Measured: bulk modulus 47.35 GPa (tetragonal, 298 K, adiabatic, Hill average from single-crystal constants, ultrasonic pulse).", "Measured: density 6.019 g/cm³ (paratellurite, single crystal).", "Measured: density 5.9 g/cm³ (paratellurite, single crystal, 293 K).", "Measured: density 5990 kg/m³ (tetragonal 422).", "Measured: heat capacity 63.9 J/(mol K) (298 K).", "Measured: heat capacity 22.16 J/(K·mol of atoms) (298 K).", "Measured: linear thermal expansion coefficient 15 10⁻⁶/K (tetragonal, single crystal, along a).", "Measured: linear thermal expansion coefficient 4.9 10⁻⁶/K (tetragonal, single crystal, along c).", "Measured: linear thermal expansion coefficient 5.5 10⁻⁶/K (paratellurite, single crystal, along c, 293 K).", "Measured: volume 14.70 Å³/atom (diffraction).", "Measured: volume 14.66 Å³/atom (diffraction)."], "structure": {"cell": {"a": 4.845, "c": 7.704}, "sites": [["Te", "4a", 0.0299, 0.0299, 0], ["O", "8b", 0.1389, 0.262, 0.184]], "relaxed_in": "r²SCAN", "starting_structure": "a calculated one from the Materials Project"}, "ground_state": {"method": "r²SCAN", "program": "dft", "energy_above_hull_meV_per_atom": 0, "magnetic_order": "none"}, "notes_on_the_results": {"notes": ["As a check, a set that samples the zone more coarsely (2 special wavevectors, in supercells of up to 24 atoms) gives a mean coefficient of 15.5 × 10⁻⁶/K and a mean Grüneisen parameter of 0.82. Along an axis the two sets' coefficients differ by up to 0.8 × 10⁻⁶/K. Both sets were chosen by the learned potentials PET-OMAD and PET-OMat, which give 10.6 and 18.1 × 10⁻⁶/K for the mean coefficient, on structures that the potentials relaxed and DFT didn't.", "By 1000 K its length along an axis has changed by over 1.7%, beyond which this first-order theory isn't trusted. At face value, and if the crystal stays solid, its mean coefficients in 10⁻⁶/K are 16.6 at 1000 K, 16.6 at 1300 K and an average of 16.3 from 300 to 1000 K, none of which is counted as a result.", "In the coarser set of wavevectors, the Grüneisen parameters of the groups of modes differ by up to 0.03, and their mean frequencies by up to 3%.", "Modes with a negative Grüneisen parameter cancel under 1% of what the rest adds to the mean coefficient. In the coarser set that share is 1%.", "In DFT the crystal has no imaginary mode at the wavevectors that were calculated for these numbers, near the volume that zero-point motion gives it. It is stable throughout the zone in the learned potentials PET-OMAD and PET-OMat, on structures that the potentials relaxed and DFT didn't. But in the learned potential PET-MAD, which relaxes the structure in place of DFT, the crystal has an imaginary mode of 39i cm⁻¹ at rest or under a slight strain. None of the distortions that DFT tried, frozen in with nothing relaxed, lowers its energy noticeably. If it has a very soft mode after all, so few wavevectors miss what that adds.", "A separate calculation of its harmonic spectrum, by frozen waves, found no imaginary mode at its own wavevectors.", "The remaining notes are on the crystal's structure and ground state.", "The crystal's relaxation began in space group P2_12_12_1 with 12 atoms in the primitive cell, and ended within 0.03 Å of the higher symmetry of space group P4_12_12."]}, "run_times": {"this_property": ["The learned potential PET-OMAD, relaxation, and quasi-harmonic phonons in supercells (12-atom unit cell): 98 s on 4 vCPUs (Intel Xeon).", "The learned potential PET-MAD, relaxation, and quasi-harmonic phonons in supercells (12-atom unit cell): 72 s on 4 vCPUs (Intel Xeon).", "The learned potential PET-OMat, relaxation, and quasi-harmonic phonons in supercells (12-atom unit cell): 85 s on 4 vCPUs (Intel Xeon).", "The learned potential PET-MAD, search for soft phonons and shears in small supercells, with nothing relaxed (12-atom unit cell, 6 irreducible q-points): 35 s on 4 vCPUs (AMD EPYC).", "The learned potential PET-OMat, search for soft phonons and shears in small supercells, with nothing relaxed (12-atom unit cell, 6 irreducible q-points): 35 s on 4 vCPUs (AMD EPYC).", "r²SCAN single point, 131 runs: from 10 s (24 atoms, 48 k-points) to 57 s (48 atoms, 24 k-points) on 16 vCPUs, summing to 47 min.", "r²SCAN single point, 21 runs (12 atoms): from 12 s (128 k-points) to 22 s (216 k-points) on 4 vCPUs (AMD EPYC), summing to 5.0 min.", "Together these used 13 vCPU-hours."]}}